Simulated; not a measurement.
{"material": "amorphous SiO₂/largely crystalline HfO₂ with an oxide layer of 75% Be and 25% Th", "family": "dipole layers between amorphous silica and largely crystalline hafnia", "design": {"dopant": "Be", "codopant": "Th", "share": 25}, "added_cations_1e14_per_cm2": {"Be": 5.44, "Th": 1.81}, "method": "Learned potentials made this structure. NEP89 quenched the two films, and PET-MAD relaxed them, and then, with every mass set to 25 u, melted the middle of the stack at 5000 K, held it at 3200 K for 4.5 ps, cooled it to 1400 K in 9 ps and then to 100 K, and relaxed it. r²SCAN at 500 eV (PAW, Γ point, dipole correction) then relaxed it for up to 12 steps, towards 0.12 eV/Å. Atoms tagged 0 stayed where the potentials put them, and those tagged 2 moved as one body. The undoped stacks' and crystalline oxides' values were calculated beforehand in the DFT code, with the same PAW files. A threshold shift is the vacuum step of a blank, which is the same stack with a layer of HfO₂, less this stack's.", "check_against_measurements": "This method missed its check: for six elements, differences between mean shifts were 0.32 V off, where 0.25 was allowed and predicting no change gives 0.44. That supports a large change's direction, and not its size. The other quantities are unchecked. No measured shift was compared for Be. No measured shift was compared for Th.", "limits": "There is no silicon channel, gate metal or fixed charge, and the layer was put at the interface by hand. The potentials have no explicit long-range electrostatics. PET-MAD's energies favour large dipoles more than r²SCAN's do, so it probably exaggerates differences between layers. The slab's free faces can set its gap. The melt's height is fixed by an assumed volume for each oxide, which the added thickness mostly repeats.", "note": "This is one small glass. Its step scatters from glass to glass by 0.6 to 1.2 V, depending on the layer, so only the mean of many is a prediction. A state's shares are as the DFT code divides it among the atoms, and another division would give other shares.", "zero_of_the_shifts": "The blank only adds HfO₂ to HfO₂, which should shift nothing, yet its vacuum step lies 0.26 ± 0.05 V from that of the stack with no layer, for an unknown cause. So the zero of these shifts is unsure by about that much, and those from the blank were mostly more negative than the measured ones. This layer's mean shift is negative from the blank and positive from the stack with no layer, so the calculation doesn't show which way it moves a threshold.", "threshold_shift_of_all_cells_V": {"mean": -0.109, "standard_error": 0.065, "cells": 127, "mean_from_the_stack_with_no_layer": 0.157}, "r2SCAN": {"vacuum_step_hafnia_less_silica_eV": -2.557, "slab_gap_eV": 2.336, "highest_filled_state_shares": {"Si": 0.06, "O": 0.94, "Hf": 0.0, "Th": 0.0, "Be": 0.0}, "lowest_empty_state_shares": {"Si": 0.0, "O": 0.4, "Hf": 0.6, "Th": 0.0, "Be": 0.0}, "threshold_shift_V": 1.397, "largest_force_left_eV_per_angstrom": 0.116, "dopants": {"Be": {"effective_coordination_number": 3.1, "oxygen_bond_angstrom": 1.577, "share_of_its_oxygens_on_Si": 0.47, "share_of_its_oxygens_on_Hf": 0.59}, "Th": {"effective_coordination_number": 4.79, "oxygen_bond_angstrom": 2.3, "share_of_its_oxygens_on_Si": 0.64, "share_of_its_oxygens_on_Hf": 0.55}}, "Si_O_Si_bridges": 37, "oxygens_on_one_Si": 21, "O_O_bonds": 0}, "structure_from_the_learned_potentials": {"cell_angstrom": [10.5, 10.5, 29.0], "elements": "Si Si O O Si O Si O Si Si O O O O O O Si O O Si O O Si O O O O O Si O O O O Si O O Si Si O O Si O Si Si O O Si Si O O O O O O Si O O O O O O O Si O O Si O Si Si O O Si O O O O O O Hf O Hf O O O Hf O O O O O O O Hf O O Hf O O O Hf O Hf Hf Hf Hf O Hf O Hf Hf O Hf O O O O O Hf O O Hf Hf O O Hf Hf O O O O O O O O O Hf Hf O O O Hf O Hf Hf O Th Be O Be O O O O O O Be Be O Be O Th Be", "tags": "010100001110000111011110010011111110011000011100010101100011100111101110222111122111211111221222111121221221211221212112212121111211122211211112111111111111111111", "positions_angstrom": [[4.026, 0.804, 6.394], [7.886, 3.754, 12.116], [7.85, 9.579, 5.548], [8.225, 6.351, 10.156], [6.425, 9.243, 6.305], [7.815, 1.216, 8.761], [9.622, 6.257, 6.223], [5.628, 2.714, 9.041], [6.6, 9.894, 11.07], [2.843, 4.305, 11.788], [10.486, 1.476, 11.178], [0.784, 2.546, 5.703], [5.471, 4.987, 5.754], [0.204, 5.222, 5.522], [9.85, 6.064, 7.841], [5.46, 6.32, 9.959], [6.86, 2.047, 9.804], [1.932, 10.189, 9.964], [6.724, 6.075, 7.815], [6.931, 6.237, 9.371], [1.339, 6.425, 9.456], [2.766, 2.202, 9.131], [0.191, 3.074, 11.133], [9.876, 7.841, 5.876], [8.093, 5.905, 5.713], [6.23, 0.944, 10.809], [2.8, 4.302, 5.642], [1.184, 4.244, 7.715], [0.796, 5.192, 15.351], [6.508, 9.773, 12.698], [3.342, 7.592, 10.778], [1.697, 3.154, 11.754], [5.118, 8.714, 14.643], [4.028, 3.29, 9.119], [3.749, 4.176, 10.442], [3.598, 0.368, 7.927], [8.024, 10.09, 8.671], [4.92, 7.432, 11.027], [5.444, 7.065, 12.485], [4.524, 2.376, 6.238], [1.084, 0.961, 6.006], [5.212, 10.276, 5.921], [9.383, 9.387, 6.117], [6.613, 8.399, 15.347], [0.022, 4.134, 9.884], [3.829, 4.139, 13.013], [1.238, 4.073, 6.103], [2.177, 0.593, 8.716], [4.113, 4.438, 7.894], [0.999, 8.789, 16.704], [6.049, 7.687, 5.907], [0.706, 4.155, 16.651], [2.629, 0.649, 5.525], [7.991, 9.601, 10.236], [5.073, 9.972, 13.499], [6.734, 9.429, 7.907], [9.28, 9.691, 7.722], [1.032, 0.646, 7.594], [7.613, 3.273, 10.576], [1.876, 8.573, 14.248], [5.522, 8.854, 10.503], [10.432, 10.447, 5.424], [4.257, 4.004, 6.337], [7.426, 9.814, 15.485], [7.395, 2.526, 13.046], [1.848, 6.982, 10.906], [0.941, 8.163, 11.537], [0.467, 5.274, 8.735], [0.554, 9.083, 15.073], [7.354, 7.175, 14.521], [5.328, 0.789, 14.407], [6.55, 6.152, 6.22], [5.459, 9.759, 22.764], [7.925, 8.339, 21.421], [2.91, 9.882, 22.877], [3.286, 10.135, 15.915], [1.063, 4.035, 14.232], [0.188, 1.25, 20.836], [0.853, 2.109, 15.317], [10.432, 9.91, 22.92], [9.761, 1.336, 22.567], [3.715, 10.054, 12.67], [0.056, 8.02, 20.749], [3.557, 8.303, 17.739], [9.528, 4.673, 22.434], [9.531, 5.991, 18.384], [4.554, 5.652, 18.376], [3.628, 1.092, 18.151], [9.53, 2.74, 14.728], [0.253, 4.727, 20.791], [3.021, 6.54, 22.805], [7.949, 4.488, 21.25], [0.026, 7.908, 18.56], [0.525, 2.999, 22.714], [8.394, 6.365, 22.895], [6.681, 9.944, 21.194], [0.468, 0.18, 14.589], [1.482, 6.447, 19.063], [5.322, 5.044, 20.802], [0.562, 4.679, 18.598], [5.489, 1.283, 20.958], [3.207, 7.858, 15.637], [4.164, 8.222, 22.315], [1.854, 2.995, 21.188], [2.398, 10.079, 17.7], [2.677, 8.249, 20.901], [1.566, 9.945, 21.271], [9.452, 3.347, 18.705], [4.216, 1.036, 22.568], [10.053, 1.43, 18.617], [8.903, 8.557, 17.813], [9.586, 8.014, 22.472], [0.334, 6.425, 22.776], [5.336, 8.123, 20.588], [2.754, 4.787, 20.96], [6.887, 4.541, 16.925], [5.742, 1.726, 23.576], [5.525, 1.701, 18.986], [8.655, 0.264, 19.309], [8.612, 2.945, 23.276], [6.89, 6.314, 21.377], [7.824, 4.661, 18.629], [8.0, 0.855, 21.846], [9.79, 5.59, 14.756], [4.284, 4.923, 22.469], [4.94, 4.697, 16.476], [5.163, 3.192, 15.084], [4.526, 6.372, 15.611], [6.854, 3.056, 19.335], [3.44, 3.0, 22.638], [1.055, 9.769, 19.207], [1.078, 1.176, 17.134], [6.331, 8.167, 16.976], [5.513, 6.752, 22.752], [2.694, 1.131, 21.046], [1.648, 6.449, 21.207], [4.186, 1.478, 16.008], [6.162, 10.076, 19.137], [5.972, 4.278, 23.256], [4.135, 3.149, 19.451], [7.674, 10.06, 17.648], [2.793, 2.106, 14.625], [5.291, 7.533, 18.598], [6.801, 2.792, 22.336], [6.99, 6.436, 19.322], [7.463, 1.771, 15.026], [6.632, 6.379, 13.136], [8.857, 1.114, 16.939], [9.982, 4.026, 13.837], [7.35, 5.118, 12.719], [3.532, 3.294, 17.003], [6.068, 1.299, 17.022], [2.004, 5.696, 11.878], [1.831, 6.336, 15.734], [9.746, 8.262, 14.761], [4.451, 4.643, 19.594], [8.999, 6.963, 14.65], [9.586, 3.803, 12.271], [3.037, 2.713, 18.406], [1.579, 2.92, 19.102], [1.499, 10.198, 12.07], [3.902, 3.15, 14.065]]}, "structure_after_r2SCAN": {"cell_angstrom": [10.5, 10.5, 29.0], "elements": "Si Si O O Si O Si O Si Si O O O O O O Si O O Si O O Si O O O O O Si O O O O Si O O Si Si O O Si O Si Si O O Si Si O O O O O O Si O O O O O O O Si O O Si O Si Si O O Si O O O O O O Hf O Hf O O O Hf O O O O O O O Hf O O Hf O O O Hf O Hf Hf Hf Hf O Hf O Hf Hf O Hf O O O O O Hf O O Hf Hf O O Hf Hf O O O O O O O O O Hf Hf O O O Hf O Hf Hf O Th Be O Be O O O O O O Be Be O Be O Th Be", "tags": "010100001110000111011110010011111110011000011100010101100011100111101110222111122111211111221222111121221221211221212112212121111211122211211112111111111111111111", "positions_angstrom": [[4.026, 0.804, 6.394], [7.854, 3.7, 12.127], [7.85, 9.579, 5.548], [8.2, 6.267, 10.186], [6.425, 9.243, 6.305], [7.815, 1.216, 8.761], [9.622, 6.257, 6.223], [5.628, 2.714, 9.041], [6.573, 9.865, 11.06], [2.827, 4.28, 11.79], [10.471, 1.461, 11.192], [0.784, 2.546, 5.703], [5.471, 4.987, 5.754], [0.204, 5.222, 5.522], [9.85, 6.064, 7.841], [5.449, 6.279, 9.964], [6.841, 2.021, 9.799], [1.935, 10.175, 9.956], [6.724, 6.075, 7.815], [6.921, 6.197, 9.373], [1.353, 6.4, 9.468], [2.764, 2.2, 9.135], [0.166, 3.064, 11.127], [9.876, 7.841, 5.876], [8.093, 5.905, 5.713], [6.193, 0.91, 10.788], [2.8, 4.302, 5.642], [1.184, 4.244, 7.715], [0.7, 5.115, 15.383], [6.469, 9.749, 12.698], [3.33, 7.571, 10.792], [1.668, 3.144, 11.752], [5.049, 8.638, 14.644], [4.026, 3.288, 9.116], [3.741, 4.163, 10.451], [3.598, 0.368, 7.927], [8.024, 10.09, 8.671], [4.905, 7.391, 11.021], [5.418, 7.02, 12.486], [4.524, 2.376, 6.238], [1.084, 0.961, 6.006], [5.212, 10.276, 5.921], [9.383, 9.387, 6.117], [6.528, 8.314, 15.37], [0.004, 4.135, 9.892], [3.785, 4.062, 13.033], [1.238, 4.073, 6.103], [2.177, 0.593, 8.716], [4.113, 4.438, 7.894], [0.855, 8.726, 16.721], [6.049, 7.687, 5.907], [0.602, 4.07, 16.681], [2.629, 0.649, 5.525], [7.976, 9.591, 10.239], [5.03, 9.899, 13.497], [6.734, 9.429, 7.907], [9.28, 9.691, 7.722], [1.032, 0.646, 7.594], [7.606, 3.225, 10.59], [1.793, 8.494, 14.276], [5.51, 8.812, 10.505], [10.432, 10.447, 5.424], [4.257, 4.004, 6.337], [7.343, 9.722, 15.52], [7.359, 2.458, 13.046], [1.841, 6.958, 10.92], [0.91, 8.128, 11.533], [0.467, 5.274, 8.735], [0.455, 9.001, 15.074], [7.273, 7.09, 14.556], [5.254, 0.699, 14.447], [6.55, 6.152, 6.22], [5.295, 9.662, 22.792], [7.761, 8.242, 21.449], [2.746, 9.785, 22.905], [3.184, 10.042, 15.954], [1.002, 3.966, 14.266], [0.022, 1.166, 20.868], [0.774, 2.025, 15.329], [10.269, 9.813, 22.948], [9.597, 1.238, 22.595], [3.675, 10.005, 12.68], [-0.112, 7.922, 20.777], [3.434, 8.204, 17.757], [9.364, 4.576, 22.462], [9.403, 5.902, 18.377], [4.462, 5.545, 18.388], [3.492, 0.995, 18.19], [9.467, 2.659, 14.741], [0.084, 4.633, 20.816], [2.857, 6.443, 22.833], [7.785, 4.39, 21.278], [-0.109, 7.814, 18.565], [0.361, 2.902, 22.742], [8.23, 6.268, 22.923], [6.517, 9.847, 21.222], [0.382, 0.1, 14.61], [1.342, 6.346, 19.099], [5.162, 4.941, 20.834], [0.429, 4.587, 18.615], [5.325, 1.186, 20.986], [3.121, 7.777, 15.638], [4.0, 8.125, 22.343], [1.69, 2.898, 21.216], [2.264, 9.985, 17.721], [2.513, 8.152, 20.929], [1.402, 9.848, 21.299], [9.311, 3.26, 18.725], [4.052, 0.938, 22.596], [9.919, 1.344, 18.618], [8.76, 8.492, 17.897], [9.422, 7.917, 22.5], [0.17, 6.328, 22.804], [5.161, 8.013, 20.613], [2.591, 4.69, 20.988], [6.783, 4.446, 16.938], [5.578, 1.629, 23.604], [5.373, 1.612, 19.014], [8.484, 0.235, 19.331], [8.448, 2.848, 23.304], [6.726, 6.217, 21.405], [7.691, 4.577, 18.648], [7.836, 0.758, 21.874], [9.699, 5.502, 14.779], [4.12, 4.826, 22.497], [4.84, 4.599, 16.478], [5.071, 3.096, 15.102], [4.429, 6.278, 15.628], [6.674, 3.0, 19.359], [3.276, 2.902, 22.666], [0.915, 9.683, 19.236], [0.972, 1.096, 17.151], [6.213, 8.08, 16.993], [5.349, 6.654, 22.78], [2.53, 1.034, 21.074], [1.484, 6.352, 21.235], [4.095, 1.37, 16.029], [6.007, 9.964, 19.173], [5.808, 4.181, 23.284], [3.974, 3.054, 19.496], [7.531, 9.997, 17.679], [2.717, 2.014, 14.632], [5.163, 7.449, 18.61], [6.638, 2.695, 22.364], [6.861, 6.341, 19.355], [7.384, 1.688, 15.017], [6.575, 6.309, 13.147], [8.757, 1.018, 16.951], [9.925, 3.948, 13.852], [7.307, 5.046, 12.764], [3.443, 3.184, 17.037], [5.959, 1.2, 17.071], [2.009, 5.684, 11.91], [1.718, 6.267, 15.797], [9.655, 8.172, 14.757], [4.362, 4.531, 19.585], [8.907, 6.872, 14.653], [9.554, 3.756, 12.286], [2.906, 2.603, 18.429], [1.438, 2.825, 19.124], [1.461, 10.167, 12.041], [3.826, 3.052, 14.068]]}, "run_times": ["melt and quench of 2 cells with the learned potential PET-MAD, 64 runs (162 atoms): 2,350 to 7,315 s each on 4 vCPUs (AMD EPYC, Intel Xeon).", "r²SCAN relaxation, 128 runs (162 atoms): 141 to 1,270 s each on 16 vCPUs (AMD EPYC, Intel Xeon).", "HSE06 single point, 4 runs (162 atoms): 645 to 1,052 s each on 16 vCPUs (AMD EPYC, Intel Xeon)."]}